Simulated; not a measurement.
{"formula": "HoAsO4", "space_group": "I4_1/amd", "property": "quasiparticle band gap", "method": {"name": "G₀W₀ from r²SCAN, without phonons or spin–orbit coupling", "program": "our DFT code", "known_error": "In our tests on five crystals with 4f electrons in the core, to which it gave 4 to 7 eV, G₀W₀ from r²SCAN lay 0.4 to 2.2 eV above the measured gap, mostly an edge of absorption, which real 4f levels can lower."}, "notes": ["The 4f electrons of Ho are held in the core, so this is the gap between the other bands, and any 4f level inside it is missed. There is no harder PAW file with that core, so every run has the usual one for Ho.", "Excitons absorb light below this gap: by some tens of meV in a covalent semiconductor, by up to several tenths of an eV in an oxide, and by 1 to 4 eV where molecular ions or separate groups, such as NO₂⁻ or VO₄³⁻, hold them.", "Our DFT code gives the quasiparticle levels, and our own scripts extrapolate them in plane waves and k-points and interpolate them onto a denser mesh of k-points.", "Coordinates of k are in the reciprocal axes of the conventional cell.", "The remaining notes are on the crystal's structure and ground state.", "Ho is calculated as trivalent, with its 4f electrons held in the core, so their moment and levels are left out. Its PAW file is pslibrary's, regenerated with an added f projector that was set by agreement with VASP."], "caution": "Some of these results are doubtful; see the notes after them.", "values": {"band_gap_eV": 7.18, "gap_type": "direct, or nearly so", "valence_top_at": "Γ", "conduction_bottom_at": "Γ", "least_direct_gap_eV": 7.18, "numerical_error_eV": 0.07, "quasiparticle_weight_at_valence_top": 0.79, "quasiparticle_weight_at_conduction_bottom": 0.84, "gap_between_the_same_states_in_r²SCAN_eV": 4.82, "gap_between_the_same_states_with_bare_exchange_eV": 15.2}, "structure": {"origin_choice": 2, "cell": {"a": 7.027, "c": 6.264}, "sites": [["Ho", "4a", 0, 0.75, 0.125], ["As", "4b", 0, 0.25, 0.375], ["O", "16h", 0, 0.068, 0.1995]], "relaxed_in": "r²SCAN", "starting_structure": "a calculated one from the Materials Project"}, "ground_state": {"method": "r²SCAN", "program": "our DFT code", "energy_above_hull_meV_per_atom": 0, "band_gap_eV": 4.82, "magnetic_order_without_4f_moments": "none"}, "notes_on_the_results": {"notes": ["Other k-points, in another valley or along a flat band, lie so near an edge in energy that whether the gap is direct is too close to tell. Taken at face value, the valence band is about as high at a point near k = (0, 0, 0.25) as at Γ.", "On 64 k-points, with the screening and the empty bands cut off at 100 eV, G₀W₀'s gap is an unconverged 6.93 eV. Extrapolating the mesh, from 32 and 64 points, changes that by −0.01 eV. Extrapolating the basis, by runs with harder PAW files and cutoffs of up to 260 eV on a coarser mesh, and by a remainder that is fitted to higher cutoffs in small cells, changes it by +0.27 eV. The numerical error is about ±0.07 eV, mostly from the basis.", "The remaining notes are on the crystal's structure and ground state.", "Only estimates put some other structures of this formula higher, so one may still be lower. They rest partly on a stored DFT result in our DFT code's r²SCAN+rVV10, shifted by a fit to the scale of our DFT code's r²SCAN, and partly on a structure that a learned potential relaxed, and DFT didn't."]}, "run_times": {"this_property": ["Our DFT code, G₀W₀@r²SCAN quasiparticle energies with their ground state, 5 runs (12 atoms): from 10 s (4 k-points, 401 bands, 100 eV screening cutoff) to 81 s (4 k-points, 1,522 bands, 260 eV screening cutoff) on 4 vCPUs (Intel Xeon), summing to 2.9 min.", "Our DFT code, G₀W₀@r²SCAN quasiparticle energies with their ground state (12 atoms, 4×4×4 k-mesh, 401 bands, 100 eV screening cutoff): 15 s on 16 vCPUs (Intel Xeon).", "Our DFT code, r²SCAN single point with band energies (12 atoms, 4×4×4 k-mesh, bands at 10 k-points): 13 s on 4 vCPUs (Intel Xeon).", "Together these used 16 vCPU-minutes."]}}